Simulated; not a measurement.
{"formula": "ZnGeO3", "space_group": "R3c", "property": "spin–orbit splittings at the band edges", "method": {"name": "r²SCAN with spin–orbit coupling", "program": "dft", "known_error": "In our tests on 11 semiconductors with no atom heavier than tellurium, r²SCAN's split-off energies were typically 5% under the measured ones (in Carrier and Wei, arXiv:cond-mat/0403409), while its gaps are usually too narrow, and its spin splittings have had only one test against measurement (Sakano et al., arXiv:1205.3005)."}, "notes": ["The bands, and so the gap, were made self-consistent with spin–orbit coupling, with no atom moved.", "The remaining notes are on the crystal's structure and ground state.", "The gap of an oxide of Zn, Cd, In or tetravalent Sn in r²SCAN is often half the real one."], "values": {"r²SCAN_gap_without_the_coupling_eV": 2.45, "r²SCAN_gap_with_the_coupling_eV": 2.44, "valence_top_at": "Γ", "conduction_bottom_at": "Γ", "valence_spin_splitting_meV": 0, "valence_spin_splitting_coefficient_α_eV_Å": "under 0.05", "conduction_spin_splitting_meV": 0, "conduction_spin_splitting_coefficient_α_eV_Å": "under 0.05"}, "structure": {"cell": {"a": 5.016, "c": 13.052}, "sites": [["Zn", "6a", 0, 0, 0], ["Ge", "6a", 0, 0, 0.2238], ["O", "18b", 0.0542, 0.345, 0.2967]], "relaxed_in": "r²SCAN", "starting_structure": "a calculated one from the Open Quantum Materials Database"}, "ground_state": {"method": "r²SCAN", "program": "dft", "energy_above_hull_meV_per_atom": 81, "magnetic_order": "none"}, "notes_on_the_results": {"notes": ["Without the coupling, neither edge is a threefold level that lies clear of the other bands, so no split-off energy is given.", "Spins at the valence edge: the band's two branches lie within 1 meV of each other. Near Γ they have no splitting that is linear in k, or one with a coefficient under 0.05 eV Å.", "Spins at the conduction edge: the band's two branches lie within 1 meV of each other. Near Γ they have no splitting that is linear in k, or one with a coefficient under 0.05 eV Å.", "The remaining notes are on the crystal's structure and ground state.", "Another structure of this formula, one from the Materials Project in space group R-3, lies 65 meV per atom below the crystal."]}, "run_times": {"this_property": ["r²SCAN+SOC single point with band energies (10 atoms, 98 k-points, with a search for the band edges): 27 s on 16 vCPUs (AMD EPYC)."]}}